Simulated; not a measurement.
{"formula": "Y3CuGeS7", "space_group": "P6_3", "property": "second-order optical susceptibility", "method": {"name": "r²SCAN perturbation theory to third order, for the electrons at low frequency with the ions held", "program": "The DFT code, with our own scripts for the figures over directions", "known_error": "In our tests on 17 crystals with gaps over 1.5 eV in r²SCAN, a main entry was typically 15% from the one measured with infrared light and at worst 3 times it, in NaNO₂, and small entries were far rougher."}, "notes": ["The response has local fields but no excitons, and keeps r²SCAN's own gap, which is about 2.2 eV on its k-mesh, though a mesh can miss the band edges.", "d is half of χ⁽²⁾, in Voigt's notation with x along a and z along c. Symmetry, and Kleinman's at low frequency, gives the entries that aren't listed, and all change sign in the inverted crystal.", "A powder's d is Kurtz and Perry's root mean square over orientations, which ignores phase matching. The largest d is a size, without its sign.", "Copper's filled 3d levels lie too high in r²SCAN, which often makes the gap far too narrow, so the electrons' response may be several times too large.", "The remaining notes are on the crystal's structure and ground state.", "r²SCAN puts Cu's and Ag's filled d levels too high, so such a compound's gap is typically 0.6 to 1.1 eV too narrow, and can close."], "structure": {"cell": {"a": 9.844, "c": 5.855}, "sites": [["Y", "6c", 0.1359, 0.3582, 0], ["Cu", "2a", 0, 0, 0.0673], ["Ge", "2b", "1/3", "2/3", 0.4185], ["S", "2b", "1/3", "2/3", 0.7929], ["S", "6c", 0.0987, 0.577, 0.2593], ["S", "6c", 0.1013, 0.2581, 0.5462]], "relaxed_in": "r²SCAN", "starting_structure": "a calculated one from the Materials Project"}, "values": {"powder_d_pm_per_V": 3.9, "largest_d_with_pump_and_harmonic_polarised_alike_pm_per_V": 4.69, "light_polarised_for_that_d": "at θ = 43° from z, at any φ", "d_pm_per_V": {"d33": -3.56, "d31": -3.23}, "refractive_indices_for_light_polarised": {"across c": 2.67, "along c": 2.631}, "miller_ratio_pm_per_V": 0.018}, "ground_state": {"method": "r²SCAN", "program": "dft", "energy_above_hull_meV_per_atom": 0, "magnetic_order": "none"}, "notes_on_the_results": {"notes": ["Miller's ratio is the powder's d over the cube of the mean linear susceptibility. The run bounds its own numerical error at 0.03 pm/V in an entry of d."]}, "run_times": {"this_property": ["r²SCAN DFPT Raman tensors and χ⁽²⁾ with their ground state (24 atoms, 36 k-points, further k-points of its own for the field's response): 2.9 min on 16 vCPUs (AMD EPYC)."]}}